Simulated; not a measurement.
{"formula": "Y2NiP", "space_group": "Amm2", "property": "relaxed structure and formation energy", "method": {"name": "r²SCAN", "program": "dft", "known_error": "On compounds other than oxides and halides in our tests, it missed measured formation enthalpies by 0.06 eV per atom and volumes by 1.6% on average. Its competing phases and elements may have used any of our builds. Put on one zero, their energies agreed within 0.13 meV per atom in nine of ten, but about one magnetic run in fifty ended in another state."}, "notes": ["A learned potential took the relaxation's first steps, and DFT finished it. No distortion of lower symmetry was looked for, except any that an order of spins or orbitals brings, so the crystal may be unstable against one.", "The hull is built from a list of measured and predicted phases of these elements, in the same method. Most of those were relaxed by a learned potential and then loosely by DFT, which in a few left the potential's cell as it was.", "In our tests the cohesive energies of 22 transition metals missed by 0.4 eV per atom on average, and a compound carries its elements' errors in proportion.", "The states at the Fermi level are averaged over about 0.1 eV.", "A label such as Y1 counts that element's sites, in the structure's order.", "The formation energy is relative to hcp Y (ferromagnetic in r²SCAN, unlike the real metal; the moments lower that metal by about 40 meV per Y atom), ferromagnetic fcc Ni and black P (measured enthalpies usually start from red P or else from white P, which lies higher).", "Our list of phases has no other structure of this formula, so none was compared."], "caution": "Some of these results are doubtful; see the notes after them.", "structure": {"cell": {"a": 3.977, "b": 3.908, "c": 10.457}, "sites": [["Y", "2a", 0, 0, 0], ["Y", "2b", 0.5, 0, 0.2785], ["Ni", "2a", 0, 0, 0.7095], ["P", "2b", 0.5, 0, 0.5694]], "relaxed_in": "r²SCAN", "before_relaxation": {"source": "a calculated one from the Alexandria database", "space_group": "Amm2", "cell": {"a": 3.995, "b": 3.909, "c": 10.465}, "sites": [["Y", "2a", 0, 0, 0], ["Y", "2b", 0.5, 0, 0.2798], ["Ni", "2a", 0, 0, 0.7083], ["P", "2b", 0.5, 0, 0.5686]]}}, "values": {"formation_energy_eV_per_atom": -1.056, "energy_above_hull_meV_per_atom": 67, "cohesive_energy_eV_per_atom": 5.13, "band_gap_eV": 0.0, "states_at_fermi_level_per_eV_per_atom": 0.63, "unenhanced_sommerfeld_coefficient_mJ_per_K2_per_mol_of_atoms": 1.48, "density_g_per_cm3": 5.47, "volume_Å3_per_atom": 20.31, "magnetic_order": "ferromagnetic", "kind_of_order_is_decided_in_this_method": false, "net_moment_μB_per_formula_unit": 0.17, "dimensions_of_bonding": 3, "is_polar": true, "nearest_neighbours_Å": {"Ni–P": 2.47, "Y–Ni": 2.88, "Y–P": 2.88}, "neighbours": {"Y1": "4 P at 2.88 Å, 3 Ni (2 at 2.94 and 1 at 3.04 Å) and 6 Y (2 at 3.53 and 4 at 3.62 Å)", "Y2": "4 Ni at 2.88 Å, 3 P (2 at 2.93 and 1 at 3.04 Å) and 6 Y (2 at 3.53 and 4 at 3.62 Å)", "Ni": "2 P at 2.47 Å (107° apart) and 7 Y (4 at 2.88, 2 at 2.94 and 1 at 3.04 Å)", "P": "2 Ni at 2.47 Å (107° apart) and 7 Y (4 at 2.88, 2 at 2.93 and 1 at 3.04 Å)"}, "shortest_distances_of_other_pairs_Å": {"Ni–Ni": 3.91}, "lowest_mixture_of_other_formulas": [{"formula": "YNi", "space_group": "Pnma", "share_of_atoms": 0.5, "formation_energy_eV_per_atom": -0.374, "structure_is_from": "the Materials Project"}, {"formula": "YP", "space_group": "Fm-3m", "share_of_atoms": 0.5, "formation_energy_eV_per_atom": -1.872, "structure_is_from": "the Materials Project"}], "energy_above_that_mixture_meV_per_atom": 67}, "notes_on_the_results": {"notes": ["Its moments are too faint for the states to be ranked, so the kind of order isn't decided.", "Through its 4 P, Y1 shares edges with 6 Y, and corners with 12 Y (Y–P–Y 75 to 151°). Through its 3 P, Y2 shares edges with 2 Y, and corners with 14 Y (Y–P–Y 75 to 138°). That count leaves out Ni.", "DFT often gives a metal weak moments that the real one lacks, so this one's may not be real."]}, "run_times": {"relaxation_and_ground_state": ["The learned potential PET-OMat, first guess at the structure, which DFT may not use (4 atoms): 9 s on 4 vCPUs (AMD EPYC).", "r²SCAN single point, 8 runs: from 9 s (4 atoms, 400 k-points, light settings) to 56 s (8 atoms, 200 k-points, spin-polarised, light settings) on 4 vCPUs, summing to 3.5 min.", "r²SCAN single point, 2 runs (8 atoms, 270 k-points, spin-polarised, light settings): 14 to 15 s each on 16 vCPUs (AMD EPYC).", "r²SCAN relaxation, 2 runs (4 atoms, spin-polarised, 5 steps): 21 s (480 k-points) and 78 s (2,646 k-points) on 16 vCPUs (AMD EPYC).", "r²SCAN single point with band energies (4 atoms, 2,646 k-points, bands at 462 k-points, spin-polarised): 57 s on 16 vCPUs (AMD EPYC).", "Together these used 64 vCPU-minutes."]}}